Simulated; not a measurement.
{"material": "amorphous Si₀.₈In₀.₂O₁.₁₆N₀.₅ on GaN", "family": "amorphous insulators on GaN and silicon carbide", "design": {"channel": "GaN", "host": "Si", "guest": "In", "share": 0.2, "nitrogen": 0.3}, "what": "one periodic stack of amorphous Si₀.₈In₀.₂O₁.₁₆N₀.₅ and GaN(0001), with two interfaces", "formula": "Ga120In10H18N148O62Si40", "method": "Quenched from the melt with the learned potential PET-MAD, and partly relaxed in r²SCAN with the channel's inner planes held. The barriers use this stack's line-up, HSE06 edges for the channel, and dielectric-dependent PBE0 edges for the vibrating glass. The channel is two mirrored halves, whose backs are capped with hydrogen and face each other across a gap.", "check_against_measurements": {"summary": "Barriers for holes were compared with 18 photoemission values from three groups, mostly of simple oxides on GaN. A change of insulator within one group's values was 0.63 eV off, against 1.03 eV for predicting no change, but among the metal oxides alone it was hardly better than predicting no change. Barriers for electrons failed the same check (1.6 eV off, no better than no change), and oxynitrides, the interface's own dipole and the other properties are unchecked.", "properties": {"barrier for holes": {"bar": "missed, with an error in a change of 0.63 eV, where 0.5 was allowed and predicting no change gives 1.03", "least_change_taken_as_resolved": "0.65 eV"}}, "failed": {"barrier for electrons": "an error in a change of 1.63 eV, against a bar of 0.50 and 1.60 for predicting no change"}}, "known_limit": "Against 12 measured cases on GaN and SiC, ten of this method's conduction edges were within about 0.8 eV, as often high as low. MgO's was about 3 eV too low, and that of an oxide of Al and Ti 1.5 eV too high. So a change in the barrier for electrons between insulators was no better than predicting none.", "caveats": ["By our own rule, a cell is partly crystallised if its cations' strongest Bragg peak is over half a perfect crystal's. Glassy ones have 0.15 to 0.4 of it, and some lie between.", "The hybrid's gaps of these glasses can miss those of real films by about 2 eV either way. Silica's is 9.9 eV against a measured 8.9 (Afanas'ev and Stesmans, 2000), and MgO's barriers on GaN are 2.3 eV for holes and 0.1 for electrons, against a measured 1.2 and 2.8 (Supardan and colleagues, 2019)."], "against_photoemission": "This very pair wasn't compared. In the check's SiO₂ on GaN, the barrier for holes is within 0.1 eV of the median of 2 series of measurements (whose values span 1.2 eV). Nitrogen moves the valence edge, and this design may miss by another amount.", "quench_ps": 13.8, "partly_crystallised": false, "strongest_bragg_peak_of_the_cations": 0.318, "barriers_ev": {"electrons": 1.144, "holes": 0.966}, "r2scan_gap_at_one_k_point_ev": 0.122, "largest_force_left_ev_angstrom": 0.081, "structure_from_learned_potential": {"lattice_angstrom": [[9.567, 5.524, 0.0], [-9.567, 5.524, 0.0], [0.0, 0.0, 48.695]], "sites_fractional": [["Ga", 0.9736, 0.4853, 0.5761], ["Ga", 0.1635, 0.8363, 0.5766], ["Ga", 0.0009, 0.001, 0.5693], ["Ga", 0.1563, 0.3252, 0.5788], ["Ga", 0.3194, 0.6575, 0.5768], ["Ga", 0.3384, 0.1742, 0.5765], ["Ga", 0.4978, 0.4979, 0.5775], ["Ga", 0.664, 0.8345, 0.5745], ["Ga", 0.498, 0.0016, 0.5744], ["Ga", 0.6806, 0.3415, 0.5755], ["Ga", 0.8277, 0.6636, 0.5756], ["Ga", 0.8203, 0.1651, 0.5776], ["N", 0.1538, 0.6621, 0.5645], ["N", 0.3303, 0.0021, 0.5624], ["N", 0.1687, 0.1682, 0.5631], ["N", 0.326, 0.4917, 0.5647], ["N", 0.4914, 0.8279, 0.5643], ["N", 0.5059, 0.3363, 0.5636], ["N", 0.6607, 0.6667, 0.5629], ["N", 0.8339, 0.0008, 0.5625], ["N", 0.6606, 0.1654, 0.5615], ["N", 0.8306, 0.5103, 0.5585], ["N", 0.9955, 0.8317, 0.563], ["N", 0.9938, 0.3266, 0.5641], ["Ga", 0.1641, 0.6658, 0.5238], ["Ga", 0.3329, 0.0006, 0.5227], ["Ga", 0.169, 0.169, 0.5223], ["Ga", 0.3326, 0.4986, 0.5238], ["Ga", 0.4982, 0.8323, 0.5231], ["Ga", 0.5021, 0.3343, 0.5234], ["Ga", 0.6661, 0.6656, 0.5229], ["Ga", 0.8323, 0.0006, 0.522], ["Ga", 0.6663, 0.1672, 0.5223], ["Ga", 0.8333, 0.501, 0.5208], ["Ga", 0.9992, 0.8307, 0.5223], ["Ga", 0.9994, 0.3325, 0.5236], ["N", 0.0, 0.5, 0.5097], ["N", 0.1667, 0.8333, 0.5097], ["N", 0.0, 0.0, 0.5097], ["N", 0.1667, 0.3333, 0.5097], ["N", 0.3333, 0.6667, 0.5097], ["N", 0.3333, 0.1667, 0.5097], ["N", 0.5, 0.5, 0.5097], ["N", 0.6667, 0.8333, 0.5097], ["N", 0.5, 0.0, 0.5097], ["N", 0.6667, 0.3333, 0.5097], ["N", 0.8333, 0.6667, 0.5097], ["N", 0.8333, 0.1667, 0.5097], ["Ga", 0.0, 0.5, 0.4695], ["Ga", 0.1667, 0.8333, 0.4695], ["Ga", 0.0, 0.0, 0.4695], ["Ga", 0.1667, 0.3333, 0.4695], ["Ga", 0.3333, 0.6667, 0.4695], ["Ga", 0.3333, 0.1667, 0.4695], ["Ga", 0.5, 0.5, 0.4695], ["Ga", 0.6667, 0.8333, 0.4695], ["Ga", 0.5, 0.0, 0.4695], ["Ga", 0.6667, 0.3333, 0.4695], ["Ga", 0.8333, 0.6667, 0.4695], ["Ga", 0.8333, 0.1667, 0.4695], ["N", 0.1667, 0.6667, 0.4564], ["N", 0.3333, 1.0, 0.4564], ["N", 0.1667, 0.1667, 0.4564], ["N", 0.3333, 0.5, 0.4564], ["N", 0.5, 0.8333, 0.4564], ["N", 0.5, 0.3333, 0.4564], ["N", 0.6667, 0.6667, 0.4564], ["N", 0.8333, 1.0, 0.4564], ["N", 0.6667, 0.1667, 0.4564], ["N", 0.8333, 0.5, 0.4564], ["N", 0.0, 0.8333, 0.4564], ["N", 1.0, 0.3333, 0.4564], ["Ga", 0.1667, 0.6667, 0.4162], ["Ga", 0.3333, 1.0, 0.4162], ["Ga", 0.1667, 0.1667, 0.4162], ["Ga", 0.3333, 0.5, 0.4162], ["Ga", 0.5, 0.8333, 0.4162], ["Ga", 0.5, 0.3333, 0.4162], ["Ga", 0.6667, 0.6667, 0.4162], ["Ga", 0.8333, 1.0, 0.4162], ["Ga", 0.6667, 0.1667, 0.4162], ["Ga", 0.8333, 0.5, 0.4162], ["Ga", 0.0, 0.8333, 0.4162], ["Ga", 1.0, 0.3333, 0.4162], ["N", 0.0, 0.5, 0.403], ["N", 0.1667, 0.8333, 0.403], ["N", 0.0, 0.0, 0.403], ["N", 0.1667, 0.3333, 0.403], ["N", 0.3333, 0.6667, 0.403], ["N", 0.3333, 0.1667, 0.403], ["N", 0.5, 0.5, 0.403], ["N", 0.6667, 0.8333, 0.403], ["N", 0.5, 0.0, 0.403], ["N", 0.6667, 0.3333, 0.403], ["N", 0.8333, 0.6667, 0.403], ["N", 0.8333, 0.1667, 0.403], ["Ga", 0.0, 0.5, 0.3629], ["Ga", 0.1667, 0.8333, 0.3629], ["Ga", 0.0, 0.0, 0.3629], ["Ga", 0.1667, 0.3333, 0.3629], ["Ga", 0.3333, 0.6667, 0.3629], ["Ga", 0.3333, 0.1667, 0.3629], ["Ga", 0.5, 0.5, 0.3629], ["Ga", 0.6667, 0.8333, 0.3629], ["Ga", 0.5, 0.0, 0.3629], ["Ga", 0.6667, 0.3333, 0.3629], ["Ga", 0.8333, 0.6667, 0.3629], ["Ga", 0.8333, 0.1667, 0.3629], ["N", 0.1667, 0.6667, 0.3497], ["N", 0.3333, 1.0, 0.3497], ["N", 0.1667, 0.1667, 0.3497], ["N", 0.3333, 0.5, 0.3497], ["N", 0.5, 0.8333, 0.3497], ["N", 0.5, 0.3333, 0.3497], ["N", 0.6667, 0.6667, 0.3497], ["N", 0.8333, 1.0, 0.3497], ["N", 0.6667, 0.1667, 0.3497], ["N", 0.8333, 0.5, 0.3497], ["N", 0.0, 0.8333, 0.3497], ["N", 1.0, 0.3333, 0.3497], ["H", 0.3333, 1.0, 0.3288], ["H", 0.1667, 0.1667, 0.3288], ["H", 0.3333, 0.5, 0.3288], ["H", 0.5, 0.8333, 0.3288], ["H", 0.6667, 0.6667, 0.3288], ["H", 0.6667, 0.1667, 0.3288], ["H", 0.8333, 0.5, 0.3288], ["H", 0.0, 0.8333, 0.3288], ["H", 1.0, 0.3333, 0.3288], ["Ga", 0.0074, 0.5055, 0.0005], ["Ga", 0.1797, 0.8351, 0.9942], ["Ga", 0.0047, 1.0, 0.0028], ["Ga", 0.1688, 0.3369, 0.9993], ["Ga", 0.3377, 0.6655, 0.0017], ["Ga", 0.3314, 0.1652, 0.9991], ["Ga", 0.5045, 0.5011, 0.0014], ["Ga", 0.6716, 0.8337, 0.0011], ["Ga", 0.5084, 0.0021, 0.0003], ["Ga", 0.679, 0.3401, 0.9999], ["Ga", 0.8389, 0.6674, 0.9999], ["Ga", 0.837, 0.1704, 0.9981], ["N", 0.1751, 0.6737, 0.0134], ["N", 0.3386, 0.0007, 0.0114], ["N", 0.1672, 0.1698, 0.0138], ["N", 0.3356, 0.4983, 0.014], ["N", 0.5051, 0.8325, 0.0135], ["N", 0.5036, 0.3308, 0.012], ["N", 0.6725, 0.6687, 0.0137], ["N", 0.8374, 0.0041, 0.0126], ["N", 0.6743, 0.1706, 0.013], ["N", 0.8405, 0.5045, 0.015], ["N", 0.0115, 0.8354, 0.0115], ["N", 0.0004, 0.3336, 0.0126], ["Ga", 0.1674, 0.6684, 0.053], ["Ga", 0.333, 0.999, 0.0522], ["Ga", 0.1674, 0.1681, 0.0536], ["Ga", 0.3331, 0.4995, 0.0536], ["Ga", 0.5004, 0.833, 0.0535], ["Ga", 0.5006, 0.3324, 0.0527], ["Ga", 0.6678, 0.6668, 0.0535], ["Ga", 0.8337, 0.0013, 0.0533], ["Ga", 0.6683, 0.1678, 0.053], ["Ga", 0.8342, 0.5004, 0.0538], ["Ga", 0.0024, 0.8324, 0.0525], ["Ga", 0.9997, 0.3333, 0.0528], ["N", 0.0, 0.5, 0.0665], ["N", 0.1667, 0.8333, 0.0665], ["N", 0.0, 0.0, 0.0665], ["N", 0.1667, 0.3333, 0.0665], ["N", 0.3333, 0.6667, 0.0665], ["N", 0.3333, 0.1667, 0.0665], ["N", 0.5, 0.5, 0.0665], ["N", 0.6667, 0.8333, 0.0665], ["N", 0.5, 0.0, 0.0665], ["N", 0.6667, 0.3333, 0.0665], ["N", 0.8333, 0.6667, 0.0665], ["N", 0.8333, 0.1667, 0.0665], ["Ga", 0.0, 0.5, 0.1067], ["Ga", 0.1667, 0.8333, 0.1067], ["Ga", 0.0, 0.0, 0.1067], ["Ga", 0.1667, 0.3333, 0.1067], ["Ga", 0.3333, 0.6667, 0.1067], ["Ga", 0.3333, 0.1667, 0.1067], ["Ga", 0.5, 0.5, 0.1067], ["Ga", 0.6667, 0.8333, 0.1067], ["Ga", 0.5, 0.0, 0.1067], ["Ga", 0.6667, 0.3333, 0.1067], ["Ga", 0.8333, 0.6667, 0.1067], ["Ga", 0.8333, 0.1667, 0.1067], ["N", 0.1667, 0.6667, 0.1198], ["N", 0.3333, 1.0, 0.1198], ["N", 0.1667, 0.1667, 0.1198], ["N", 0.3333, 0.5, 0.1198], ["N", 0.5, 0.8333, 0.1198], ["N", 0.5, 0.3333, 0.1198], ["N", 0.6667, 0.6667, 0.1198], ["N", 0.8333, 1.0, 0.1198], ["N", 0.6667, 0.1667, 0.1198], ["N", 0.8333, 0.5, 0.1198], ["N", 0.0, 0.8333, 0.1198], ["N", 1.0, 0.3333, 0.1198], ["Ga", 0.1667, 0.6667, 0.16], ["Ga", 0.3333, 1.0, 0.16], ["Ga", 0.1667, 0.1667, 0.16], ["Ga", 0.3333, 0.5, 0.16], ["Ga", 0.5, 0.8333, 0.16], ["Ga", 0.5, 0.3333, 0.16], ["Ga", 0.6667, 0.6667, 0.16], ["Ga", 0.8333, 1.0, 0.16], ["Ga", 0.6667, 0.1667, 0.16], ["Ga", 0.8333, 0.5, 0.16], ["Ga", 0.0, 0.8333, 0.16], ["Ga", 1.0, 0.3333, 0.16], ["N", 0.0, 0.5, 0.1732], ["N", 0.1667, 0.8333, 0.1732], ["N", 0.0, 0.0, 0.1732], ["N", 0.1667, 0.3333, 0.1732], ["N", 0.3333, 0.6667, 0.1732], ["N", 0.3333, 0.1667, 0.1732], ["N", 0.5, 0.5, 0.1732], ["N", 0.6667, 0.8333, 0.1732], ["N", 0.5, 0.0, 0.1732], ["N", 0.6667, 0.3333, 0.1732], ["N", 0.8333, 0.6667, 0.1732], ["N", 0.8333, 0.1667, 0.1732], ["Ga", 0.0, 0.5, 0.2133], ["Ga", 0.1667, 0.8333, 0.2133], ["Ga", 0.0, 0.0, 0.2133], ["Ga", 0.1667, 0.3333, 0.2133], ["Ga", 0.3333, 0.6667, 0.2133], ["Ga", 0.3333, 0.1667, 0.2133], ["Ga", 0.5, 0.5, 0.2133], ["Ga", 0.6667, 0.8333, 0.2133], ["Ga", 0.5, 0.0, 0.2133], ["Ga", 0.6667, 0.3333, 0.2133], ["Ga", 0.8333, 0.6667, 0.2133], ["Ga", 0.8333, 0.1667, 0.2133], ["N", 0.1667, 0.6667, 0.2265], ["N", 0.3333, 1.0, 0.2265], ["N", 0.1667, 0.1667, 0.2265], ["N", 0.3333, 0.5, 0.2265], ["N", 0.5, 0.8333, 0.2265], ["N", 0.5, 0.3333, 0.2265], ["N", 0.6667, 0.6667, 0.2265], ["N", 0.8333, 1.0, 0.2265], ["N", 0.6667, 0.1667, 0.2265], ["N", 0.8333, 0.5, 0.2265], ["N", 0.0, 0.8333, 0.2265], ["N", 1.0, 0.3333, 0.2265], ["H", 0.3333, 1.0, 0.2474], ["H", 0.1667, 0.1667, 0.2474], ["H", 0.3333, 0.5, 0.2474], ["H", 0.5, 0.8333, 0.2474], ["H", 0.6667, 0.6667, 0.2474], ["H", 0.6667, 0.1667, 0.2474], ["H", 0.8333, 0.5, 0.2474], ["H", 0.0, 0.8333, 0.2474], ["H", 1.0, 0.3333, 0.2474], ["N", 0.2192, 0.8224, 0.954], ["O", 0.9589, 0.3209, 0.7817], ["In", 0.2476, 0.3491, 0.7015], ["Si", 0.1325, 0.2998, 0.6469], ["O", 0.1738, 0.263, 0.8654], ["Si", 0.5854, 0.7723, 0.8381], ["Si", 0.0547, 0.6343, 0.758], ["O", 0.9923, 0.0414, 0.8376], ["O", 0.5503, 0.1697, 0.8706], ["O", 0.6375, 0.1852, 0.6493], ["O", 0.8045, 0.1557, 0.6893], ["Si", 0.7099, 0.8599, 0.7815], ["O", 0.4521, 0.9664, 0.7755], ["In", 0.1673, 0.6759, 0.6972], ["N", 0.6637, 0.2451, 0.7714], ["Si", 0.3086, 0.5902, 0.7337], ["In", 0.4204, 0.3308, 0.9398], ["Si", 0.7032, 0.9417, 0.6306], ["O", 0.5004, 0.5082, 0.9641], ["O", 0.2636, 0.7208, 0.831], ["O", 0.3225, 0.6503, 0.9634], ["O", 0.5244, 0.3413, 0.6603], ["N", 0.4384, 0.0566, 0.9237], ["N", 0.8093, 0.6315, 0.6146], ["O", 0.9483, 0.842, 0.7417], ["O", 0.8596, 0.518, 0.9194], ["Si", 0.8375, 0.9777, 0.9492], ["O", 0.1519, 0.9758, 0.92], ["Si", 0.0112, 0.8834, 0.7727], ["O", 0.1898, 0.5013, 0.7096], ["Si", 0.8968, 0.873, 0.8279], ["Si", 0.738, 0.2082, 0.7124], ["Si", 0.3123, 0.0282, 0.6255], ["N", 0.0619, 0.191, 0.6758], ["O", 0.3676, 0.0108, 0.6562], ["O", 0.6778, 0.6755, 0.6602], ["N", 0.0051, 0.3283, 0.9107], ["O", 0.1054, 0.1713, 0.9244], ["In", 0.2808, 0.817, 0.7949], ["Si", 0.8795, 0.5811, 0.8891], ["N", 0.6208, 0.7394, 0.7561], ["O", 0.8487, 0.0214, 0.6467], ["O", 0.6107, 0.4719, 0.761], ["O", 0.7354, 0.3682, 0.9638], ["O", 0.8426, 0.6469, 0.963], ["O", 0.9862, 0.985, 0.9616], ["N", 0.6128, 0.6364, 0.9062], ["Si", 0.5642, 0.1954, 0.9035], ["O", 0.6126, 0.067, 0.729], ["O", 0.3887, 0.2365, 0.77], ["N", 0.1872, 0.5763, 0.7617], ["O", 0.6159, 0.8496, 0.8079], ["O", 0.2372, 0.2295, 0.8143], ["Si", 0.2796, 0.5815, 0.8352], ["N", 0.3518, 0.1929, 0.6167], ["N", 0.4145, 0.5139, 0.729], ["O", 0.5758, 0.0063, 0.9661], ["O", 0.929, 0.7783, 0.6876], ["In", 0.4741, 0.2693, 0.8482], ["Si", 0.5558, 0.0074, 0.9339], ["O", 0.7065, 0.0331, 0.6048], ["N", 0.5597, 0.3441, 0.9108], ["N", 0.8174, 0.376, 0.6035], ["O", 0.1172, 0.439, 0.6504], ["O", 0.287, 0.6269, 0.6134], ["O", 0.7066, 0.8413, 0.9628], ["N", 0.195, 0.6128, 0.9158], ["Si", 0.138, 0.0736, 0.9434], ["O", 0.2563, 0.8581, 0.8935], ["N", 0.5167, 0.4966, 0.6169], ["O", 0.2477, 0.0777, 0.8519], ["O", 0.1276, 0.0502, 0.7726], ["Si", 0.0888, 0.4917, 0.8932], ["Si", 0.882, 0.0692, 0.6795], ["Si", 0.1294, 0.4176, 0.7818], ["Si", 0.3017, 0.4069, 0.8796], ["O", 0.8607, 0.138, 0.9571], ["O", 0.5372, 0.8349, 0.8629], ["Si", 0.2378, 0.2093, 0.7815], ["Si", 0.86, 0.5121, 0.6252], ["Si", 0.5914, 0.5837, 0.7416], ["N", 0.6903, 0.1524, 0.9158], ["O", 0.716, 0.0074, 0.7676], ["N", 0.7466, 0.7964, 0.8464], ["N", 0.2344, 0.521, 0.8687], ["In", 0.612, 0.8653, 0.7237], ["O", 0.2377, 0.7137, 0.6597], ["O", 0.6759, 0.7929, 0.6153], ["O", 0.8586, 0.3071, 0.7336], ["N", 0.0215, 0.5384, 0.9625], ["N", 0.0996, 0.7862, 0.7755], ["N", 0.0174, 0.6509, 0.7242], ["O", 0.0333, 0.5938, 0.6241], ["Si", 0.2684, 0.9274, 0.9253], ["O", 0.903, 0.5106, 0.7695], ["O", 0.105, 0.255, 0.6149], ["Si", 0.5904, 0.4877, 0.8909], ["Si", 0.5563, 0.3273, 0.7793], ["O", 0.1733, 0.9063, 0.6122], ["Si", 0.6053, 0.0693, 0.7649], ["O", 0.9378, 0.7495, 0.889], ["In", 0.1205, 0.8721, 0.8673], ["O", 0.5691, 0.9184, 0.6494], ["O", 0.1825, 0.4635, 0.8126], ["Si", 0.6706, 0.6397, 0.6276], ["N", 0.3065, 0.4216, 0.9147], ["In", 0.7665, 0.8239, 0.8898], ["Si", 0.1457, 0.3328, 0.9301], ["O", 0.7307, 0.5127, 0.8731], ["Si", 0.172, 0.5938, 0.6366], ["O", 0.3022, 0.3559, 0.6544], ["In", 0.4978, 0.6569, 0.9386], ["O", 0.3821, 0.7521, 0.7221], ["O", 0.6668, 0.2893, 0.6982], ["N", 0.8666, 0.8672, 0.792], ["N", 0.2829, 0.1534, 0.962], ["O", 0.4413, 0.6228, 0.8298], ["Si", 0.1558, 0.1502, 0.8428], ["O", 0.5659, 0.3447, 0.8114], ["O", 0.1921, 0.3211, 0.7688], ["Si", 0.8623, 0.5183, 0.9526], ["N", 0.8317, 0.0027, 0.9152], ["Si", 0.6578, 0.3219, 0.6661], ["Si", 0.9078, 0.7172, 0.7195], ["Si", 0.8508, 0.1718, 0.9196], ["In", 0.3698, 0.7504, 0.8892], ["Si", 0.7664, 0.75, 0.6879], ["N", 0.4541, 0.427, 0.8675], ["O", 0.8003, 0.4594, 0.6565], ["O", 0.5106, 0.8497, 0.9222], ["Si", 0.1826, 0.6509, 0.949], ["N", 0.7759, 0.9073, 0.6953], ["O", 0.0078, 0.8182, 0.8314], ["O", 0.4509, 0.009, 0.6123], ["N", 0.7212, 0.6335, 0.7156], ["Si", 0.8425, 0.3447, 0.7656], ["Si", 0.515, 0.0283, 0.6442], ["O", 0.1554, 0.3555, 0.9624], ["O", 0.9895, 0.5366, 0.8753], ["Si", 0.4254, 0.346, 0.6358]]}, "structure_after_r2scan": {"lattice_angstrom": [[9.567, 5.524, 0.0], [-9.567, 5.524, 0.0], [0.0, 0.0, 48.695]], "sites_fractional": [["Ga", 0.9739, 0.4861, 0.5767], ["Ga", 0.1634, 0.8369, 0.5769], ["Ga", 0.0014, 0.0017, 0.5701], ["Ga", 0.1555, 0.3249, 0.5791], ["Ga", 0.3188, 0.657, 0.5772], ["Ga", 0.3386, 0.1749, 0.5768], ["Ga", 0.4976, 0.4978, 0.5779], ["Ga", 0.6635, 0.8333, 0.5747], ["Ga", 0.498, 0.002, 0.5745], ["Ga", 0.6816, 0.3419, 0.5761], ["Ga", 0.8276, 0.6638, 0.5761], ["Ga", 0.8208, 0.1641, 0.5777], ["N", 0.1539, 0.6627, 0.5647], ["N", 0.3305, 0.0027, 0.5625], ["N", 0.1688, 0.1687, 0.5632], ["N", 0.3259, 0.4918, 0.5649], ["N", 0.4916, 0.8281, 0.5646], ["N", 0.5066, 0.3368, 0.5638], ["N", 0.6607, 0.6663, 0.5631], ["N", 0.8332, 0.9999, 0.5627], ["N", 0.6616, 0.1661, 0.5618], ["N", 0.8308, 0.5104, 0.5587], ["N", 0.9956, 0.8321, 0.5632], ["N", 0.9935, 0.3271, 0.5643], ["Ga", 0.164, 0.6658, 0.5239], ["Ga", 0.3328, 0.0008, 0.5228], ["Ga", 0.169, 0.1691, 0.5225], ["Ga", 0.3325, 0.4984, 0.524], ["Ga", 0.498, 0.8322, 0.5232], ["Ga", 0.5023, 0.3344, 0.5236], ["Ga", 0.666, 0.6653, 0.523], ["Ga", 0.8325, 0.0006, 0.5222], ["Ga", 0.6663, 0.1674, 0.5225], ["Ga", 0.8332, 0.5011, 0.521], ["Ga", 0.9991, 0.8308, 0.5225], ["Ga", 0.9995, 0.3327, 0.5237], ["N", 0.0, 0.5, 0.5097], ["N", 0.1667, 0.8333, 0.5097], ["N", 0.0, 0.0, 0.5097], ["N", 0.1667, 0.3333, 0.5097], ["N", 0.3333, 0.6667, 0.5097], ["N", 0.3333, 0.1667, 0.5097], ["N", 0.5, 0.5, 0.5097], ["N", 0.6667, 0.8333, 0.5097], ["N", 0.5, 0.0, 0.5097], ["N", 0.6667, 0.3333, 0.5097], ["N", 0.8333, 0.6667, 0.5097], ["N", 0.8333, 0.1667, 0.5097], ["Ga", 0.0, 0.5, 0.4695], ["Ga", 0.1667, 0.8333, 0.4695], ["Ga", 0.0, 0.0, 0.4695], ["Ga", 0.1667, 0.3333, 0.4695], ["Ga", 0.3333, 0.6667, 0.4695], ["Ga", 0.3333, 0.1667, 0.4695], ["Ga", 0.5, 0.5, 0.4695], ["Ga", 0.6667, 0.8333, 0.4695], ["Ga", 0.5, 0.0, 0.4695], ["Ga", 0.6667, 0.3333, 0.4695], ["Ga", 0.8333, 0.6667, 0.4695], ["Ga", 0.8333, 0.1667, 0.4695], ["N", 0.1667, 0.6667, 0.4564], ["N", 0.3333, 1.0, 0.4564], ["N", 0.1667, 0.1667, 0.4564], ["N", 0.3333, 0.5, 0.4564], ["N", 0.5, 0.8333, 0.4564], ["N", 0.5, 0.3333, 0.4564], ["N", 0.6667, 0.6667, 0.4564], ["N", 0.8333, 1.0, 0.4564], ["N", 0.6667, 0.1667, 0.4564], ["N", 0.8333, 0.5, 0.4564], ["N", 0.0, 0.8333, 0.4564], ["N", 1.0, 0.3333, 0.4564], ["Ga", 0.1667, 0.6667, 0.4162], ["Ga", 0.3333, 1.0, 0.4162], ["Ga", 0.1667, 0.1667, 0.4162], ["Ga", 0.3333, 0.5, 0.4162], ["Ga", 0.5, 0.8333, 0.4162], ["Ga", 0.5, 0.3333, 0.4162], ["Ga", 0.6667, 0.6667, 0.4162], ["Ga", 0.8333, 1.0, 0.4162], ["Ga", 0.6667, 0.1667, 0.4162], ["Ga", 0.8333, 0.5, 0.4162], ["Ga", 0.0, 0.8333, 0.4162], ["Ga", 1.0, 0.3333, 0.4162], ["N", 0.0, 0.5, 0.403], ["N", 0.1667, 0.8333, 0.403], ["N", 0.0, 0.0, 0.403], ["N", 0.1667, 0.3333, 0.403], ["N", 0.3333, 0.6667, 0.403], ["N", 0.3333, 0.1667, 0.403], ["N", 0.5, 0.5, 0.403], ["N", 0.6667, 0.8333, 0.403], ["N", 0.5, 0.0, 0.403], ["N", 0.6667, 0.3333, 0.403], ["N", 0.8333, 0.6667, 0.403], ["N", 0.8333, 0.1667, 0.403], ["Ga", 0.0, 0.5, 0.3629], ["Ga", 0.1667, 0.8333, 0.3629], ["Ga", 0.0, 0.0, 0.3629], ["Ga", 0.1667, 0.3333, 0.3629], ["Ga", 0.3333, 0.6667, 0.3629], ["Ga", 0.3333, 0.1667, 0.3629], ["Ga", 0.5, 0.5, 0.3629], ["Ga", 0.6667, 0.8333, 0.3629], ["Ga", 0.5, 0.0, 0.3629], ["Ga", 0.6667, 0.3333, 0.3629], ["Ga", 0.8333, 0.6667, 0.3629], ["Ga", 0.8333, 0.1667, 0.3629], ["N", 0.1667, 0.6667, 0.3497], ["N", 0.3333, 1.0, 0.3497], ["N", 0.1667, 0.1667, 0.3497], ["N", 0.3333, 0.5, 0.3497], ["N", 0.5, 0.8333, 0.3497], ["N", 0.5, 0.3333, 0.3497], ["N", 0.6667, 0.6667, 0.3497], ["N", 0.8333, 1.0, 0.3497], ["N", 0.6667, 0.1667, 0.3497], ["N", 0.8333, 0.5, 0.3497], ["N", 0.0, 0.8333, 0.3497], ["N", 1.0, 0.3333, 0.3497], ["H", 0.3333, 1.0, 0.3288], ["H", 0.1667, 0.1667, 0.3288], ["H", 0.3333, 0.5, 0.3288], ["H", 0.5, 0.8333, 0.3288], ["H", 0.6667, 0.6667, 0.3288], ["H", 0.6667, 0.1667, 0.3288], ["H", 0.8333, 0.5, 0.3288], ["H", 0.0, 0.8333, 0.3288], ["H", 1.0, 0.3333, 0.3288], ["Ga", 0.0054, 0.5044, 0.0007], ["Ga", 0.1787, 0.8337, 0.9944], ["Ga", 0.0036, 0.999, 0.0028], ["Ga", 0.1676, 0.336, 0.9995], ["Ga", 0.3357, 0.664, 0.0016], ["Ga", 0.3296, 0.1636, 0.9993], ["Ga", 0.503, 0.4998, 0.0015], ["Ga", 0.6702, 0.8324, 0.0011], ["Ga", 0.5073, 0.0007, 0.0003], ["Ga", 0.6772, 0.3388, 0.0], ["Ga", 0.8375, 0.6663, 0.0], ["Ga", 0.8362, 0.1693, 0.9983], ["N", 0.1737, 0.6725, 0.0135], ["N", 0.3378, 0.9994, 0.0116], ["N", 0.1658, 0.1688, 0.0139], ["N", 0.3344, 0.4974, 0.0141], ["N", 0.5038, 0.8311, 0.0135], ["N", 0.5023, 0.3297, 0.0121], ["N", 0.6713, 0.6675, 0.0137], ["N", 0.8365, 0.0029, 0.0127], ["N", 0.6731, 0.1695, 0.013], ["N", 0.8391, 0.5034, 0.0151], ["N", 0.0102, 0.8345, 0.0116], ["N", 0.9996, 0.3328, 0.0127], ["Ga", 0.1673, 0.6684, 0.053], ["Ga", 0.3329, 0.9988, 0.0522], ["Ga", 0.1671, 0.168, 0.0535], ["Ga", 0.3329, 0.4994, 0.0536], ["Ga", 0.5002, 0.8328, 0.0534], ["Ga", 0.5005, 0.3323, 0.0526], ["Ga", 0.6677, 0.6667, 0.0534], ["Ga", 0.8335, 0.0012, 0.0533], ["Ga", 0.6682, 0.1677, 0.053], ["Ga", 0.8341, 0.5004, 0.0538], ["Ga", 0.0023, 0.8322, 0.0524], ["Ga", 0.9995, 0.3331, 0.0528], ["N", 0.0, 0.5, 0.0665], ["N", 0.1667, 0.8333, 0.0665], ["N", 0.0, 0.0, 0.0665], ["N", 0.1667, 0.3333, 0.0665], ["N", 0.3333, 0.6667, 0.0665], ["N", 0.3333, 0.1667, 0.0665], ["N", 0.5, 0.5, 0.0665], ["N", 0.6667, 0.8333, 0.0665], ["N", 0.5, 0.0, 0.0665], ["N", 0.6667, 0.3333, 0.0665], ["N", 0.8333, 0.6667, 0.0665], ["N", 0.8333, 0.1667, 0.0665], ["Ga", 0.0, 0.5, 0.1067], ["Ga", 0.1667, 0.8333, 0.1067], ["Ga", 0.0, 0.0, 0.1067], ["Ga", 0.1667, 0.3333, 0.1067], ["Ga", 0.3333, 0.6667, 0.1067], ["Ga", 0.3333, 0.1667, 0.1067], ["Ga", 0.5, 0.5, 0.1067], ["Ga", 0.6667, 0.8333, 0.1067], ["Ga", 0.5, 0.0, 0.1067], ["Ga", 0.6667, 0.3333, 0.1067], ["Ga", 0.8333, 0.6667, 0.1067], ["Ga", 0.8333, 0.1667, 0.1067], ["N", 0.1667, 0.6667, 0.1198], ["N", 0.3333, 1.0, 0.1198], ["N", 0.1667, 0.1667, 0.1198], ["N", 0.3333, 0.5, 0.1198], ["N", 0.5, 0.8333, 0.1198], ["N", 0.5, 0.3333, 0.1198], ["N", 0.6667, 0.6667, 0.1198], ["N", 0.8333, 1.0, 0.1198], ["N", 0.6667, 0.1667, 0.1198], ["N", 0.8333, 0.5, 0.1198], ["N", 0.0, 0.8333, 0.1198], ["N", 1.0, 0.3333, 0.1198], ["Ga", 0.1667, 0.6667, 0.16], ["Ga", 0.3333, 1.0, 0.16], ["Ga", 0.1667, 0.1667, 0.16], ["Ga", 0.3333, 0.5, 0.16], ["Ga", 0.5, 0.8333, 0.16], ["Ga", 0.5, 0.3333, 0.16], ["Ga", 0.6667, 0.6667, 0.16], ["Ga", 0.8333, 1.0, 0.16], ["Ga", 0.6667, 0.1667, 0.16], ["Ga", 0.8333, 0.5, 0.16], ["Ga", 0.0, 0.8333, 0.16], ["Ga", 1.0, 0.3333, 0.16], ["N", 0.0, 0.5, 0.1732], ["N", 0.1667, 0.8333, 0.1732], ["N", 0.0, 0.0, 0.1732], ["N", 0.1667, 0.3333, 0.1732], ["N", 0.3333, 0.6667, 0.1732], ["N", 0.3333, 0.1667, 0.1732], ["N", 0.5, 0.5, 0.1732], ["N", 0.6667, 0.8333, 0.1732], ["N", 0.5, 0.0, 0.1732], ["N", 0.6667, 0.3333, 0.1732], ["N", 0.8333, 0.6667, 0.1732], ["N", 0.8333, 0.1667, 0.1732], ["Ga", 0.0, 0.5, 0.2133], ["Ga", 0.1667, 0.8333, 0.2133], ["Ga", 0.0, 0.0, 0.2133], ["Ga", 0.1667, 0.3333, 0.2133], ["Ga", 0.3333, 0.6667, 0.2133], ["Ga", 0.3333, 0.1667, 0.2133], ["Ga", 0.5, 0.5, 0.2133], ["Ga", 0.6667, 0.8333, 0.2133], ["Ga", 0.5, 0.0, 0.2133], ["Ga", 0.6667, 0.3333, 0.2133], ["Ga", 0.8333, 0.6667, 0.2133], ["Ga", 0.8333, 0.1667, 0.2133], ["N", 0.1667, 0.6667, 0.2265], ["N", 0.3333, 1.0, 0.2265], ["N", 0.1667, 0.1667, 0.2265], ["N", 0.3333, 0.5, 0.2265], ["N", 0.5, 0.8333, 0.2265], ["N", 0.5, 0.3333, 0.2265], ["N", 0.6667, 0.6667, 0.2265], ["N", 0.8333, 1.0, 0.2265], ["N", 0.6667, 0.1667, 0.2265], ["N", 0.8333, 0.5, 0.2265], ["N", 0.0, 0.8333, 0.2265], ["N", 1.0, 0.3333, 0.2265], ["H", 0.3333, 1.0, 0.2474], ["H", 0.1667, 0.1667, 0.2474], ["H", 0.3333, 0.5, 0.2474], ["H", 0.5, 0.8333, 0.2474], ["H", 0.6667, 0.6667, 0.2474], ["H", 0.6667, 0.1667, 0.2474], ["H", 0.8333, 0.5, 0.2474], ["H", 0.0, 0.8333, 0.2474], ["H", 1.0, 0.3333, 0.2474], ["N", 0.2162, 0.8199, 0.9542], ["O", 0.9519, 0.3154, 0.7821], ["In", 0.243, 0.346, 0.7017], ["Si", 0.1283, 0.2972, 0.6471], ["O", 0.1699, 0.2577, 0.8661], ["Si", 0.5808, 0.7653, 0.8381], ["Si", 0.0505, 0.6288, 0.7584], ["O", 0.9877, 0.0345, 0.8388], ["O", 0.5482, 0.166, 0.8705], ["O", 0.6367, 0.1876, 0.6492], ["O", 0.7981, 0.1509, 0.6892], ["Si", 0.7053, 0.8547, 0.7817], ["O", 0.4469, 0.9637, 0.7761], ["In", 0.1713, 0.6768, 0.6982], ["N", 0.6583, 0.2406, 0.7717], ["Si", 0.3036, 0.5841, 0.7346], ["In", 0.4162, 0.3262, 0.9396], ["Si", 0.7028, 0.9424, 0.6308], ["O", 0.4939, 0.5032, 0.9644], ["O", 0.2595, 0.7155, 0.8315], ["O", 0.3173, 0.6464, 0.9636], ["O", 0.5209, 0.3411, 0.661], ["N", 0.4339, 0.053, 0.9237], ["N", 0.8095, 0.6346, 0.6152], ["O", 0.9446, 0.8356, 0.7422], ["O", 0.856, 0.5156, 0.9193], ["Si", 0.8344, 0.9732, 0.949], ["O", 0.1463, 0.9709, 0.9202], ["Si", 0.0065, 0.8766, 0.7733], ["O", 0.185, 0.4966, 0.7104], ["Si", 0.8923, 0.8675, 0.8281], ["Si", 0.7321, 0.2036, 0.7124], ["Si", 0.312, 0.0287, 0.6256], ["N", 0.0576, 0.1913, 0.6763], ["O", 0.3678, 0.0114, 0.6563], ["O", 0.676, 0.676, 0.6606], ["N", 0.0011, 0.3247, 0.9113], ["O", 0.1021, 0.1681, 0.9248], ["In", 0.2757, 0.813, 0.7956], ["Si", 0.8758, 0.577, 0.8889], ["N", 0.6167, 0.7336, 0.7564], ["O", 0.8465, 0.0158, 0.6473], ["O", 0.6071, 0.4665, 0.7609], ["O", 0.7307, 0.3669, 0.964], ["O", 0.8391, 0.6449, 0.9632], ["O", 0.9834, 0.9821, 0.9619], ["N", 0.6128, 0.6315, 0.9072], ["Si", 0.5609, 0.191, 0.9035], ["O", 0.6062, 0.063, 0.7289], ["O", 0.3835, 0.2325, 0.7706], ["N", 0.1815, 0.5692, 0.7624], ["O", 0.611, 0.8439, 0.808], ["O", 0.2315, 0.2243, 0.8148], ["Si", 0.2739, 0.5749, 0.8354], ["N", 0.3518, 0.1934, 0.6169], ["N", 0.4102, 0.5101, 0.7299], ["O", 0.5701, 0.0019, 0.9661], ["O", 0.9269, 0.776, 0.688], ["In", 0.4704, 0.266, 0.8486], ["Si", 0.5504, 0.0021, 0.9337], ["O", 0.7088, 0.0377, 0.6056], ["N", 0.5565, 0.34, 0.9109], ["N", 0.8199, 0.3809, 0.6042], ["O", 0.1146, 0.4373, 0.6507], ["O", 0.2834, 0.624, 0.6136], ["O", 0.704, 0.8382, 0.963], ["N", 0.1907, 0.609, 0.9158], ["Si", 0.1348, 0.07, 0.9435], ["O", 0.2515, 0.8543, 0.8935], ["N", 0.5161, 0.4975, 0.6174], ["O", 0.2444, 0.0738, 0.8524], ["O", 0.1233, 0.0434, 0.7736], ["Si", 0.084, 0.487, 0.8933], ["Si", 0.8786, 0.0664, 0.6799], ["Si", 0.1225, 0.411, 0.7822], ["Si", 0.2977, 0.403, 0.8798], ["O", 0.8568, 0.1329, 0.9571], ["O", 0.5347, 0.8267, 0.8636], ["Si", 0.2321, 0.2034, 0.782], ["Si", 0.8609, 0.5158, 0.6261], ["Si", 0.5877, 0.5784, 0.7417], ["N", 0.6858, 0.1477, 0.9162], ["O", 0.7078, 0.0006, 0.7674], ["N", 0.7419, 0.7899, 0.8464], ["N", 0.2299, 0.5159, 0.8689], ["In", 0.6087, 0.8615, 0.7244], ["O", 0.2444, 0.7112, 0.6608], ["O", 0.6736, 0.7932, 0.6154], ["O", 0.8521, 0.3005, 0.7338], ["N", 0.0172, 0.5364, 0.9628], ["N", 0.0938, 0.7787, 0.7763], ["N", 0.0166, 0.6483, 0.7245], ["O", 0.0337, 0.5974, 0.6261], ["Si", 0.264, 0.924, 0.9253], ["O", 0.8977, 0.5057, 0.7693], ["O", 0.1011, 0.2527, 0.615], ["Si", 0.5879, 0.4838, 0.891], ["Si", 0.5514, 0.3229, 0.7795], ["O", 0.1733, 0.9056, 0.6125], ["Si", 0.599, 0.0652, 0.7649], ["O", 0.9339, 0.7451, 0.8889], ["In", 0.1155, 0.8683, 0.8674], ["O", 0.5691, 0.9201, 0.6496], ["O", 0.1747, 0.4564, 0.8131], ["Si", 0.6695, 0.6412, 0.6281], ["N", 0.3029, 0.4181, 0.9151], ["In", 0.7584, 0.8194, 0.8897], ["Si", 0.1417, 0.3293, 0.9304], ["O", 0.7269, 0.5081, 0.873], ["Si", 0.1719, 0.5934, 0.6375], ["O", 0.2985, 0.353, 0.6544], ["In", 0.4887, 0.6486, 0.938], ["O", 0.3767, 0.7473, 0.7233], ["O", 0.6621, 0.2867, 0.6983], ["N", 0.8621, 0.863, 0.7923], ["N", 0.2791, 0.1498, 0.9623], ["O", 0.4357, 0.6166, 0.8298], ["Si", 0.1516, 0.1454, 0.8433], ["O", 0.5613, 0.3419, 0.8116], ["O", 0.1845, 0.3138, 0.7694], ["Si", 0.8582, 0.516, 0.9525], ["N", 0.8285, 0.9985, 0.9151], ["Si", 0.655, 0.3225, 0.6664], ["Si", 0.9058, 0.7131, 0.7197], ["Si", 0.8463, 0.167, 0.9197], ["In", 0.3632, 0.7465, 0.8889], ["Si", 0.7652, 0.7489, 0.6884], ["N", 0.4504, 0.4235, 0.868], ["O", 0.7967, 0.4612, 0.657], ["O", 0.5046, 0.8437, 0.9222], ["Si", 0.178, 0.648, 0.9489], ["N", 0.7751, 0.9059, 0.6963], ["O", 0.0047, 0.8141, 0.8312], ["O", 0.4511, 0.0101, 0.6123], ["N", 0.7189, 0.6313, 0.7159], ["Si", 0.8367, 0.3399, 0.7657], ["Si", 0.5157, 0.03, 0.6441], ["O", 0.151, 0.3516, 0.9627], ["O", 0.9846, 0.5306, 0.8753], ["Si", 0.4234, 0.3462, 0.6361]]}, "definitions": "The barrier for holes is the channel's valence edge less the insulator's, and that for electrons is the insulator's conduction edge less the channel's. By our own rule, the glass's valence edge passes over one filled level for every 20 anions, which in oxides usually puts it 0.2 to 0.7 eV under the highest, and with nitrogen can put it further. Its conduction edge passes over up to as many empty levels that are spread over fewer than ten atoms.", "run_times": ["r²SCAN and HSE06 on the channel's crystal (4 atoms): 11 s on 16 vCPUs (Intel Xeon).", "melt, quench and vibrations of the glass with PET-MAD, 6 runs (122 atoms): 2,942 to 3,242 s each on 4 vCPUs (AMD EPYC).", "r²SCAN relaxation of the glass in the DFT code, 5 runs (122 atoms): 268 to 362 s each on 16 vCPUs (Intel Xeon).", "levels of the glass in the DFT code, once with HSE06 and twice with dielectric-dependent PBE0, 5 runs (122 atoms): 294 to 440 s each on 16 vCPUs (Intel Xeon).", "r²SCAN relaxation of the glass in the DFT code, with no result: 646 s on 16 vCPUs (Intel Xeon).", "melt and quench of the insulator on the channel with PET-MAD, 10 runs (308 atoms): 714 to 1,751 s each on 16 vCPUs (AMD EPYC, Intel Xeon).", "r²SCAN relaxation of the stack in the DFT code, 10 runs (398 atoms): 426 to 1,520 s each on 16 vCPUs (Intel Xeon)."]}